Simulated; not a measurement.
{"formula": "Ba2AuO3", "space_group": "Cmcm", "property": "band gap", "method": {"name": "HSE06, without phonons or spin–orbit coupling, but for the values that name the coupling", "program": "dft", "known_error": "In our one test on a compound with trivalent Cu, Ag or Au, the mixed-valent AgO, HSE06's gap was a few tenths of an eV narrower than the measured one, though it often overstates other metals' gaps between d levels."}, "notes": ["If this gap lies between the filled and the empty d levels of Au, excitations within that shell can absorb light far below it.", "HSE06's band edges were sought on its k-mesh, at points where the ground state's bands lie at or near their edges, and where its own levels pointed to a narrower gap. So a place that symmetry doesn't fix is usually taken from those bands, and is only rough.", "The change that spin–orbit coupling makes to the gap is from HSE06 made self-consistent with it.", "Coordinates of k are in the reciprocal axes of the conventional cell."], "values": {"band_gap_eV": 3.35, "gap_type": "indirect", "valence_top_at": "near k = (0, 0.33, 0)", "conduction_bottom_at": "near k = (1, 0, 0.39)", "least_direct_gap_eV": 3.5, "least_direct_gap_at": "near k = (0, 0.16, 0)", "band_gap_with_spin_orbit_eV": 3.25, "least_direct_gap_with_spin_orbit_eV": 3.35}, "structure": {"cell": {"a": 13.078, "b": 5.909, "c": 11.496}, "sites": [["Ba", "8e", 0.3554, 0, 0], ["Ba", "8g", 0.1449, 0.0725, 0.25], ["Au", "4a", 0, 0, 0], ["Au", "4c", 0, 0.6187, 0.25], ["O", "8e", 0.1559, 0, 0], ["O", "8f", 0, 0.2635, 0.109], ["O", "8g", 0.1566, 0.6043, 0.25]], "relaxed_in": "r²SCAN", "starting_structure": "a guess, made by putting other elements into another crystal's structure, and relaxing or resizing it with learned potentials"}, "ground_state": {"method": "r²SCAN", "program": "dft", "energy_above_hull_meV_per_atom": 0, "band_gap_eV": 2.48, "band_gap_with_spin_orbit_eV": 2.4, "magnetic_order": "none"}, "notes_on_the_results": {"notes": ["In hindsight, the test on AgO probably shows no error of HSE06's."]}, "run_times": {"this_property": ["HSE06 single point with band energies, 2 runs (24 atoms): 33 s (12 k-points, bands at 2 k-points) and 61 s (24 k-points, bands at 7 k-points) on 16 vCPUs (AMD EPYC).", "HSE06+SOC single point with band energies (24 atoms, 12 k-points, bands at 2 k-points): 2.7 min on 32 vCPUs (AMD EPYC).", "Together these used 1.8 vCPU-hours."]}}